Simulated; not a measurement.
{"formula": "Dy2Ni12P7", "space_group": "P-6", "property": "relaxed structure and formation energy", "method": {"name": "r²SCAN", "program": "our DFT code", "known_error": "On compounds of trivalent lanthanides with 4f in the core in our tests, it missed measured volumes by 1.5% and five formation enthalpies by 0.1 eV per atom on average. Its competing phases and elements may have used any of our builds. Put on one zero, their energies agreed within 0.13 meV per atom in nine of ten, but about one magnetic run in fifty ended in another state."}, "notes": ["A learned potential took the relaxation's first steps, and DFT finished it. No distortion of lower symmetry was looked for, except any that an order of spins or orbitals brings, so the crystal may be unstable against one.", "The hull is built from a list of measured and predicted phases of these elements, in the same method. Most of those were relaxed by a learned potential and then loosely by DFT, which in a few left the potential's cell as it was.", "The states at the Fermi level are averaged over about 0.1 eV.", "A label such as Dy1 counts that element's sites, in the structure's order.", "Our list of phases has no other structure of this formula, so none was compared.", "Dy is calculated as trivalent, with its 4f electrons held in the core, so their moment and levels are left out. Its PAW file is pslibrary's, regenerated with an added f projector that was set by agreement with VASP.", "Holding 4f in the core leaves false steps in formation energy from one lanthanide to the next. The energy above the hull mostly cancels these steps. A frozen 4f shell overstates the lanthanides' contraction."], "structure": {"cell": {"a": 8.97, "c": 3.666}, "sites": [["Dy", "1a", 0, 0, 0], ["Dy", "1d", "1/3", "2/3", 0.5], ["Ni", "3j", 0.0999, 0.3947, 0], ["Ni", "3j", 0.3927, 0.2108, 0], ["Ni", "3k", 0.0477, 0.764, 0.5], ["Ni", "3k", 0.5462, 0.1192, 0.5], ["P", "1e", "2/3", "1/3", 0], ["P", "3j", 0.0738, 0.6293, 0], ["P", "3k", 0.2629, 0.0385, 0.5]], "relaxed_in": "r²SCAN", "before_relaxation": {"source": "a calculated one from the Materials Project", "space_group": "P-6", "cell": {"a": 8.965, "c": 3.67}, "sites": [["Dy", "1a", 0, 0, 0], ["Dy", "1d", "1/3", "2/3", 0.5], ["Ni", "3j", 0.0998, 0.3948, 0], ["Ni", "3j", 0.3925, 0.2107, 0], ["Ni", "3k", 0.0478, 0.764, 0.5], ["Ni", "3k", 0.5472, 0.1208, 0.5], ["P", "1e", "2/3", "1/3", 0], ["P", "3j", 0.074, 0.6296, 0], ["P", "3k", 0.2631, 0.0386, 0.5]]}}, "values": {"formation_energy_eV_per_atom": -0.818, "energy_above_hull_meV_per_atom": 0, "band_gap_eV": 0.0, "states_at_fermi_level_per_eV_per_atom": 0.47, "unenhanced_sommerfeld_coefficient_mJ_per_K2_per_mol_of_atoms": 1.11, "density_g_per_cm3": 8.1, "volume_Å3_per_atom": 12.17, "magnetic_order_without_4f_moments": "none", "dimensions_of_bonding": 3, "is_polar": false, "nearest_neighbours_Å": {"Ni–P": 2.13, "Dy–P": 2.85}, "neighbours": {"Dy1": "6 P at 2.87 Å, 12 Ni (6 at 2.99, 3 at 3.05 and 3 at 3.19 Å) and 2 Dy at 3.67 Å [DyP₆ trigonal prism; 3 more P at 3.70 Å]", "Dy2": "6 P at 2.85 Å, 9 Ni (6 at 2.93 and 3 at 3.09 Å) and 2 Dy at 3.67 Å [DyP₆ trigonal prism; 3 more P at 3.69 Å]", "Ni1 and Ni3": "4 P at 2.23 to 2.33 Å, 5 Ni at 2.47 to 2.81 Å and 3 Dy at 2.93 to 3.19 Å [NiP₄ tetrahedron, angles 105 to 115°]", "Ni2": "4 P (1 at 2.13, 1 at 2.20 and 2 at 2.30 Å), 7 Ni at 2.47 to 2.68 Å and 1 Dy at 3.05 Å [NiP₄ tetrahedron, angles 98 to 114°]", "Ni4": "5 P (1 at 2.27, 2 at 2.48 and 2 at 2.55 Å) and 9 Ni at 2.62 to 2.89 Å", "P1": "9 Ni (3 at 2.13 and 6 at 2.48 Å)", "P2": "7 Ni (5 at 2.20 to 2.27 and 2 at 2.55 Å) and 2 Dy at 2.85 Å", "P3": "7 Ni at 2.24 to 2.33 Å and 2 Dy at 2.87 Å"}, "lowest_mixture_of_other_formulas": [{"formula": "Dy6Ni20P13", "space_group": "P-6", "share_of_atoms": 0.619, "formation_energy_eV_per_atom": -0.983, "structure_is_by_analogy": true}, {"formula": "Ni2P", "space_group": "Fm-3m", "share_of_atoms": 0.381, "formation_energy_eV_per_atom": -0.524, "structure_is_from": "Alexandria"}], "energy_above_that_mixture_meV_per_atom": -10}, "measured": ["The measured magnetic order of its Dy atoms is ferromagnetic, down to 2 K, by SQUID magnetometry (Zeppenfeld and Jeitschko, Journal of Physics and Chemistry of Solids, 1993). The calculation holds the 4f electrons of Dy in the core, and so leaves out their moments.", "The measured Curie temperature of its Dy atoms is 9 K, by SQUID magnetometry (Zeppenfeld and Jeitschko, Journal of Physics and Chemistry of Solids, 1993). The calculation holds the 4f electrons of Dy in the core, and so leaves out their moments.", "A real order can be non-collinear, or repeat over a longer distance than any of the few arrangements that are calculated."], "notes_on_the_results": {"notes": ["Through its 6 P, each Dy shares faces with 2 Dy, edges with 12 Ni, and corners with 18 Ni. Through their 4 P, Ni1 and Ni3 each share edges with 3 Dy and 5 Ni, and corners with 2 Dy and 14 Ni (Ni–P–Ni 105 to 147°). Through its 4 P, Ni2 shares edges with 1 Dy and 7 Ni, and corners with 4 Dy and 12 Ni (Ni–P–Ni 105 to 147°). Through its 5 P, Ni4 shares edges with 1 Dy and 11 Ni, and corners with 4 Dy and 12 Ni (Ni–P–Ni 109 to 141°).", "The formation energy is relative to hcp Dy (taken without spin, though weak 5d moments would lower that metal by about 20 meV per atom in r²SCAN with 4f frozen), ferromagnetic fcc Ni and black P (measured enthalpies usually start from red P or else from white P, which lies higher).", "The Ni₂P in the mixture lies 33 meV per atom below a measured form, which is in space group P-62m (COD 1537576).", "The relaxed crystal is itself among the listed phases, one from the Materials Project, and the Materials Project or the COD lists a sample in its space group.", "No lower state came from starting with parallel spins."]}, "run_times": {"relaxation_and_ground_state": ["The learned potential PET-OMat, first guess at the structure, which DFT may not use (21 atoms): 11 s on 4 vCPUs (AMD EPYC).", "Our DFT code, r²SCAN single point, 2 runs (21 atoms): 37 s (160 k-points, light settings) and 43 s (63 k-points, spin-polarised) on 4 vCPUs.", "Our DFT code, r²SCAN single point, 3 runs (21 atoms): from 15 s (160 k-points, spin-polarised, light settings) to 36 s (504 k-points) on 16 vCPUs (AMD EPYC), summing to 67 s.", "Our DFT code, r²SCAN relaxation (21 atoms, 250 k-points, 5 steps): 20 s on 16 vCPUs (AMD EPYC).", "Our DFT code, r²SCAN single point with band energies (21 atoms, 275 k-points, bands at 132 k-points): 36 s on 16 vCPUs (AMD EPYC).", "Together these used 39 vCPU-minutes."]}}